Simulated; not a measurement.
{"property": "core-level binding energies and their shifts (XPS)", "surface": "β-Si₃N₄(0001) with 6.0 NH₂ and 6.0 NH per nm²", "species": "SiH2I2 (diiodosilane), adsorbed whole. Its Si is bonded to 1 N of the surface. It accepts 1 hydrogen bond.", "structure_from": "r²SCAN+rVV10 in our DFT code relaxed it, after a search with a learned potential. It's the lowest structure found in which the adsorbate stays whole, and its reactions, which may lead lower, weren't searched for. In that functional it lies at -0.68 eV from the clean slab and the free adsorbate.", "series": ["Core levels after adsorption of the disubstituted silanes, SiH2X2, on β-Si₃N₄(0001) with 6.0 NH₂ and 6.0 NH per nm², changing the group X", "Core levels after adsorption of SiH2I2 on NHx-ended nitrides, changing the nitride", "Core levels after adsorption of SiH2I2 on the metals, nitrides and oxides that meet in selective deposition, changing the surface", "Core levels after adsorption of SiH2I2 on β-Si₃N₄(0001), changing how the surface is ended"], "slab": "The slab was cut from the bulk crystal, with five atomic planes. Its lowest layers are held at the bulk's places, and their cut bonds are capped with H. Its top was annealed with the learned potential PET-MAD-S 1.6, and r²SCAN+rVV10 then chose among several forms. Here its cell has 46 Si, 69 N, 47 H and 2 I in all, on 1.50 nm², which makes 0.67 of the added species per nm². The crystal's own narrow channels run straight through the slab, to its held back.", "definition": "A binding energy is the energy that takes one electron out of that atom's core shell, with the other electrons relaxed and the nuclei held, as in the main line of an X-ray photoelectron spectrum (XPS). It counts from the clean face's vacuum level, with the substrate's own lines held where they are on the clean face, as spectra are aligned in practice. A measured spectrum counts from the sample's Fermi level, and so lies several eV lower, so it's the distances between the lines here, the substrate's included, that compare with one. A shift is this line less the other, so that a positive one is a higher binding energy. Its initial-state part is the change in the depth of the shell's Kohn–Sham level without a hole, and its final-state part is the rest, which is negative where the hole is better screened. Satellites, multiplets and vibrations are left out.", "method": "Plane-wave PAW DFT in VASP 6.6.1, in r²SCAN, HSE06 and PBEsol, all on that one structure, with a cutoff of 450 eV, real-space projectors, Gaussian smearing of 0.05 eV, the Γ point, and the Coulomb kernel cut off across the vacuum. The PAW files are Si_GW, N_GW, H and I. Each energy is the difference of two self-consistent total energies, with and without the hole (ΔSCF). The hole is spherical and has no spin, and the rest of the core is frozen. The runs have no spin. The electron leaves the slab. Our own classical correction turns the thin slab, with a hole in every cell, into a thick solid with one hole. It treats the hole as a charge in a layered dielectric (after Komsa and Pasquarello, Phys. Rev. Lett. 110, 095505, 2013), whose permittivity is the slab's own answer to a field in r²SCAN. With a hole the bands' fillings are held, with few or no empty bands, so VASP's warnings of too few bands and of their order are expected. The energy is minimised until a step gains under 3 meV, or for at most 16 steps (twice, if those still gain over 30), in PBEsol from the ground state's orbitals, and then in each other functional from the last one's. That aims at the state which grows out of the ground state, though where the hole pulls an empty level down, electrons can drift into it. Charges are Bader's, from critic2, and count the hole's own. They're only a rough guide to a shift, since a hole makes its atom's basin swell, and the border between two atoms of one element moves easily. So a species' gain of Bader electrons overstates what the hole draws from the slab, most of all where its atom is bonded to the surface. A bond here is a distance within about 0.4 Å of the sum of two covalent radii.", "scale": "The calculation gives only differences, so each functional is made to match one measured line of each element, which no shift depends on: Si 2p3/2 at 107.1 eV in SiH4 gas (our estimate from the 107.3 eV that Ozaki et al., 2016 give for Si 2p, which we take for the doublet's centre); I 3d5/2 at 627.56 eV in HI gas (as given by Beach, 1985); N 1s at 405.52 eV in NH3 gas (as given by Jana and Herbert, 2023).", "known_errors": "Our lab check was on OH, water and small molecules on oxides, half of them on TiO₂. r²SCAN missed 14 measured shifts between two lines of one element in one sample by 0.30 eV on average, or 11% of their mean size (HSE06 by 0.31 eV and PBEsol by 0.29 eV), and by 1.1 at most, and had the right sign in 14 of the 14 of 0.2 eV or more. It missed 4 distances between lines of unlike elements by 0.34 eV on average, or 0.16% (HSE06 by 0.26 eV and PBEsol by 0.53 eV), and by 0.5 at most. That met our own marks. It had no case like this one, with such a species on this sort of substrate, so these values' errors may be larger. On the molecules by which we chose the PAW files, r²SCAN's shifts differed on average from those of all-electron PySCF, whose whole core relaxes, by 0.18 eV for Si (7%; 6 molecules; 0.11 eV in the final-state part alone), 0.05 eV for I (1%; 3 molecules; 0.32 eV in the final-state part alone) and 0.04 eV for N (1%; 8 molecules; 0.02 eV in the final-state part alone). In tests on a few insulators and semiconductors, a line moved by 0.03 eV on average and 0.16 at most with the holes twice as far apart, at the same coverage (21 holes, in PBEsol); by 0.03 eV on average and 0.10 at most with a thicker slab (9 holes, in PBEsol); by 0.01 eV on average and 0.08 at most with a finer k-mesh (15 holes, in PBEsol); by 0.03 eV on average and 0.13 at most with a cutoff of 600 eV and exact projectors (9 holes, in r²SCAN). Between our thin slabs of one compound, the distance of the substrate's own lines from each other varies by up to about 0.4 eV (0.7 in SrTiO₃). No shift of a surface species from a free molecule was checked against measurements, and such a one also has the error of the face's vacuum level. The lines are for this coverage, and include the field of the species in the other cells. In three PBEsol tests outside metals, a quarter of the coverage moved a line by 0.14 to 0.37 eV, or 14 to 27% of the species' change to the vacuum level. A line also depends on its structure: bonds 0.02 Å shorter moved one molecule's Hf 4f by 0.22 eV.", "substrate": {"about": "Its own lines are of a hole on one atom near the clean slab's middle, which is only 4 Å under its outermost atoms, moved by their initial-state shifts to the mean of that element's atoms there.", "binding_energy_eV": {"Si 2p3/2": {"r²SCAN": 104.67, "HSE06": 104.68, "PBEsol": 104.55}, "N 1s": {"r²SCAN": 400.42, "HSE06": 400.44, "PBEsol": 400.55}}, "standard_deviation_of_those_atoms'_levels_in_r²SCAN_eV": {"Si": 0.05, "N": 0.1}, "electronic_permittivity_in_the_slab's_middle_in_r²SCAN": 4.1, "change_of_the_vacuum_level_from_the_clean_face's_in_r²SCAN_eV": 1.62}, "lines": [{"line": "Si 2p3/2", "atom": "Si1", "which_is": "Si in SiH2I2, bonded to 2 H and 2 I, and to N of the surface", "atoms_like_it_with_itself": 1, "bond_lengths_ang": {"H": [1.47, 1.48], "I": [2.48, 2.7], "surface N": [1.97]}, "height_over_the_clean_face's_outermost_heavy_atom_ang": 1.6, "binding_energy_eV": {"r²SCAN": 105.23, "HSE06": 105.32, "PBEsol": 105.11}, "shifts": [{"from": "the substrate's own line", "eV": {"r²SCAN": 0.56, "HSE06": 0.64, "PBEsol": 0.56}, "initial-state_part_in_r²SCAN_eV": 0.7, "final-state_part_in_r²SCAN_eV": -0.14}, {"from": "free SiH2I2's Si bonded to 2 H and 2 I", "eV": {"r²SCAN": -2.79, "HSE06": -2.75, "PBEsol": -2.85}, "initial-state_part_in_r²SCAN_eV": -1.7, "final-state_part_in_r²SCAN_eV": -1.09}], "in_r²SCAN": {"bader_charge_without_and_with_the_hole_e": [2.45, 1.39], "species'_gain_of_bader_electrons_with_the_hole": 0.29, "correction_for_the_hole's_images_already_included_eV": 2.42}}, {"line": "I 3d5/2", "atom": "I2", "which_is": "I in SiH2I2, bonded to Si", "atoms_like_it_with_itself": 1, "bond_lengths_ang": {"Si": [2.7]}, "hydrogen_bonds": ["accepted from N, 2.88 Å from the H"], "height_over_the_clean_face's_outermost_heavy_atom_ang": 3.3, "binding_energy_eV": {"r²SCAN": 622.6, "HSE06": 622.56, "PBEsol": 622.65}, "shifts": [{"from": "free SiH2I2's I bonded to Si", "eV": {"r²SCAN": -4.04, "HSE06": -4.08, "PBEsol": -4.0}, "initial-state_part_in_r²SCAN_eV": -2.89, "final-state_part_in_r²SCAN_eV": -1.15}], "in_r²SCAN": {"bader_charge_without_and_with_the_hole_e": [-0.63, 0.08], "species'_gain_of_bader_electrons_with_the_hole": 0.12, "correction_for_the_hole's_images_already_included_eV": 2.52}}, {"line": "I 3d5/2", "atom": "I3", "which_is": "I in SiH2I2, bonded to Si", "atoms_like_it_with_itself": 1, "bond_lengths_ang": {"Si": [2.48]}, "height_over_the_clean_face's_outermost_heavy_atom_ang": 3.2, "binding_energy_eV": {"r²SCAN": 623.92, "HSE06": 623.92, "PBEsol": 623.9}, "shifts": [{"from": "free SiH2I2's I bonded to Si", "eV": {"r²SCAN": -2.72, "HSE06": -2.72, "PBEsol": -2.75}, "initial-state_part_in_r²SCAN_eV": -1.75, "final-state_part_in_r²SCAN_eV": -0.97}], "in_r²SCAN": {"bader_charge_without_and_with_the_hole_e": [-0.6, 0.1], "species'_gain_of_bader_electrons_with_the_hole": 0.12, "correction_for_the_hole's_images_already_included_eV": 2.51}}, {"line": "N 1s", "atom": "N4", "which_is": "surface N bonded to 2 H and Si, and to Si of the species", "atoms_like_it_with_itself": 1, "bond_lengths_ang": {"H": [1.02, 1.02], "Si": [1.81], "species Si": [1.97]}, "height_over_the_clean_face's_outermost_heavy_atom_ang": 0.0, "binding_energy_eV": {"r²SCAN": 403.19, "HSE06": 403.21, "PBEsol": 403.11}, "shifts": [{"from": "the substrate's own line", "eV": {"r²SCAN": 2.77, "HSE06": 2.78, "PBEsol": 2.56}, "initial-state_part_in_r²SCAN_eV": 2.18, "final-state_part_in_r²SCAN_eV": 0.59}], "in_r²SCAN": {"bader_charge_without_and_with_the_hole_e": [-1.71, -1.53], "correction_for_the_hole's_images_already_included_eV": 2.22}}], "agreement_of_the_functionals": {"shifts_whose_sign_they_agree_on": 5, "shifts_whose_sign_they_disagree_on": 0, "their_mean_span": "0.10 eV, or 4% of the shifts' mean size"}, "clean_face's_top_atoms'_binding_energies_in_r²SCAN_eV": ["N bonded to 2 H and Si, 0.0 Å deep: 402.16", "Si bonded to 4 N, 1.4 Å deep: 104.83", "N bonded to H and 2 Si, 1.5 Å deep: 400.95", "N bonded to 3 Si, 1.2 Å deep: 400.59", "Si bonded to 4 N, 2.9 Å deep: 104.71", "N bonded to 3 Si, 2.9 Å deep: 400.64"], "structure": {"about": "In Å, with z along the outward normal. The atoms with lines are numbered, and the rest of the species and the slab's nearest atoms follow.", "cell_ang": [[13.158, 0.0, 0.0], [-6.579, 11.395, 0.0], [0.0, 0.0, 22.0]], "atoms": ["Si1 0.00 0.00 0.00", "I2 0.12 2.14 1.64", "I3 -0.09 -1.92 1.56", "N4 -0.02 -1.08 -1.64", "H -1.38 0.43 -0.31", "H 1.41 0.31 -0.32", "H 0.91 -1.48 -1.75", "H -0.64 -1.89 -1.60", "Si -0.46 -0.11 -3.11", "H 1.83 2.44 -0.77", "H -1.40 2.60 -0.76", "H -2.47 0.75 -2.44", "H 2.75 -0.38 -2.27", "H -3.31 -0.97 -1.46", "N -1.88 2.76 -1.64", "H 0.94 -3.54 -2.47", "N 2.35 2.58 -1.63", "N 0.17 -3.44 -3.14", "N 0.19 1.45 -2.86", "N -2.15 0.05 -3.11", "N -0.04 -0.98 -4.53", "N 2.55 0.11 -3.13", "Si 1.90 1.69 -3.02", "H 4.41 -0.10 -1.27", "Si 0.67 -2.57 -4.52", "H 3.31 2.84 -1.48", "H -2.56 3.50 -1.54", "N -4.27 -1.22 -1.63"]}, "run_times": ["the ground state of a slab in VASP, in PBEsol and then r²SCAN and then HSE06, with its answer to a field (164 atoms): 1,551 s on 16 vCPUs (AMD EPYC).", "a core hole of a slab in VASP, in PBEsol and then r²SCAN and then HSE06, 4 runs (164 atoms): 706 to 1,113 s each on 16 vCPUs (AMD EPYC, Intel Xeon)."]}